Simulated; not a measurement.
{"formula": "MgPtO3", "space_group": "R3c", "property": "Seebeck coefficient against doping and temperature", "of": {"carriers": "holes"}, "method": {"name": "Boltzmann equation at a constant relaxation time, on r²SCAN's bands with spin–orbit coupling", "program": "The DFT code and BoltzTraP2 26.3.1", "known_error": "In our only tests with gaps over 1 eV in r²SCAN, on three oxides and TiCoSb, whose gaps reach 2.2 eV, it fell short of all 14 measured coefficients, typically by a third."}, "notes": ["BoltzTraP2 interpolated the bands from 204 k-points that symmetry leaves distinct, and misses further points near the edges by about 3 meV.", "Each mass is that of one parabolic band with as many holes and the same conductivity or Seebeck coefficient. Those are of the holes alone, and count the undoped crystal's own among them.", "The values without an axis are for grains of all orientations side by side.", "While one sign of carrier conducts, the coefficient depends on how the relaxation time changes with energy, and not on its length. The second set of values has scattering in proportion to the density of states, which in doped crystals missed measurements by more, nearly always falling short, and sometimes had the wrong sign.", "Doping only moves the Fermi level in the static crystal's bands, which is crude at 10²¹ per cm³. Phonon drag and polarons are left out, and whether the crystal can be so doped or so heated isn't calculated.", "The remaining notes are on the crystal's structure and ground state.", "In our tests on compounds of Rh, Ir, Pd, Pt or Au with oxygen or a halogen, the gap in r²SCAN was typically 30 to 50% narrower than HSE06's, which may itself be too wide."], "caution": "Some of these results are doubtful; see the notes after them.", "structure": {"cell": {"a": 5.149, "c": 13.722}, "sites": [["Mg", "6a", 0, 0, 0], ["Pt", "6a", 0, 0, 0.2027], ["O", "18b", 0.0348, 0.3631, 0.273]], "relaxed_in": "r²SCAN", "starting_structure": "a calculated one from the Open Quantum Materials Database"}, "values": {"net_doping_per_cm3": [1e+18, 1e+19, 1e+20, 1e+21], "seebeck_coefficient_microvolt_per_K": {"300 K": [692, 494, 299, 124], "600 K": [777, 579, 381, 189], "900 K": [757, 617, 419, 222]}, "seebeck_coefficient_with_scattering_by_density_of_states_microvolt_per_K": {"300 K": [630, 432, 238, 67], "600 K": [719, 521, 323, 134], "900 K": [708, 571, 374, 180]}, "seebeck_coefficient_by_axis_microvolt_per_K": {"a": {"300 K": [696, 498, 303, 135], "600 K": [788, 590, 392, 201], "900 K": [754, 627, 429, 232]}, "c": {"300 K": [688, 490, 293, 111], "600 K": [762, 564, 366, 172], "900 K": [761, 602, 404, 207]}}, "conductivity_over_relaxation_time_1e18_per_ohm_m_s": {"300 K": [0.011, 0.11, 1.1, 9.6], "600 K": [0.0079, 0.079, 0.78, 7.0], "900 K": [0.0059, 0.057, 0.57, 5.2]}, "conductivity_over_relaxation_time_by_axis_1e18_per_ohm_m_s": {"a": {"300 K": [0.0091, 0.091, 0.89, 7.8], "600 K": [0.0067, 0.067, 0.67, 6.2], "900 K": [0.0054, 0.051, 0.51, 4.8]}, "c": {"300 K": [0.016, 0.16, 1.6, 13], "600 K": [0.01, 0.1, 1.0, 8.8], "900 K": [0.0071, 0.069, 0.68, 6.1]}}, "undoped_seebeck_coefficient_microvolt_per_K": {"900 K": -422}, "undoped_seebeck_coefficient_with_scattering_by_density_of_states_microvolt_per_K": {"900 K": -452}, "undoped_seebeck_coefficient_by_axis_microvolt_per_K": {"a": {"900 K": -498}, "c": {"900 K": -252}}, "undoped_conductivity_over_relaxation_time_1e18_per_ohm_m_s": {"900 K": 0.0022}, "undoped_conductivity_over_relaxation_time_by_axis_1e18_per_ohm_m_s": {"a": {"900 K": 0.0023}, "c": {"900 K": 0.002}}, "undoped_carriers_of_each_sign_per_cm3": {"900 K": 1.1e+17}, "fermi_level_below_the_valence_band_top_eV": {"300 K": [-0.15, -0.09, -0.02, 0.06], "600 K": [-0.36, -0.24, -0.12, 0.01], "900 K": [-0.59, -0.41, -0.23, -0.05]}, "conductivity_mass_in_electron_masses": {"300 K": [2.5, 2.5, 2.5, 2.9], "600 K": [3.6, 3.6, 3.6, 4.0], "900 K": [4.9, 4.9, 5.0, 5.4]}, "seebeck_mass_in_electron_masses": {"300 K": [4.7, 4.7, 4.7, 4.7], "600 K": [4.5, 4.5, 4.5, 4.4], "900 K": [4.0, 4.0, 4.0, 3.9]}, "highest_power_factor_over_relaxation_time_1e10_W_per_m_K2_s": {"300 K": 15, "600 K": 25, "900 K": 26}, "doping_at_that_power_factor_per_cm3": {"300 K": 6e+20, "600 K": 1e+21, "900 K": 1e+21}, "seebeck_coefficient_at_that_power_factor_microvolt_per_K": {"300 K": 157, "600 K": 189, "900 K": 222}, "gap_of_these_bands_eV": 1.5}, "ground_state": {"method": "r²SCAN", "program": "dft", "energy_above_hull_meV_per_atom": 21, "magnetic_order": "none"}, "notes_on_the_results": {"notes": ["The undoped crystal's own electrons and holes change the coefficient by 10 μV/K or more up to 10¹⁸ per cm³ at 900 K, and the second set's often at heavier doping and lower temperature too. Those values hang on the gap, and on giving electrons and holes the same relaxation time. r²SCAN usually makes a gap too narrow. HSE06 gives these bands a gap of 2.71 eV.", "The bands have a gap of 1.50 eV, against a gap of 1.61 eV without spin–orbit coupling.", "Within 0.3 eV of their top, the valence bands have maxima at a point near k = (0.21, 0.39, 1) (6 valleys, in one spin–orbit branch) and at a point near k = (0, 0, 0.86) (2 valleys, in one spin–orbit branch, 0.28 eV lower). Here k is in the reciprocal axes of the conventional cell. Valleys with a barrier of under 15 meV between them count as one. Where the coupling parts the spins, a valley that is named for a point may lie beside it.", "The undoped values hang on the gap, and the coefficient above all on the assumption that electrons and holes have the same relaxation time. At 300 and 600 K the gap is too wide for the sums to give them.", "The highest power factor is sought among the dopings of 10¹⁷ to 10²¹ per cm³ that give the coefficient the carriers' own sign, and leave the Fermi level within 0.5 eV of the gap. At 600 and 900 K it is still rising at one of those limits."]}, "run_times": {"this_property": ["r²SCAN+SOC single point with band energies, 2 runs (10 atoms, 108 k-points): 13 s (bands at 44 k-points) and 21 s (bands at 187 k-points) on 16 vCPUs (Intel Xeon).", "r²SCAN+SOC single point with band energies (10 atoms, 108 k-points, bands at 5 k-points): 13 s on 4 vCPUs (Intel Xeon).", "BoltzTraP2, band interpolation and Boltzmann transport (10 atoms, 16 bands, 204 irreducible k-points): 11 s on 4 vCPUs (Intel Xeon).", "BoltzTraP2, band interpolation and search for valleys (10 atoms, 16 bands, 204 irreducible k-points): 3 s on 4 vCPUs (Intel Xeon).", "Together these used 11 vCPU-minutes."]}}